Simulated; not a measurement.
{"formula": "Fe(H2PO4)3", "space_group": "R-3c", "property": "dielectric response", "method": {"name": "r²SCAN+U (U = 2.5 eV on Fe) finite displacements for the vibrations and the Born charges, by forces and Berry phases, and HSE06 perturbation theory for the electronic permittivity, at 0 K, in its magnetic order", "program": "dft", "known_error": "In our tests of this method on magnetic insulators in which HSE06 gave a value, most of them with a U, the electronic permittivity was typically 5% from the measured one (12 crystals, whose mean errors reached 10%), and the static one typically 7% (15, many measured at room temperature, whose mean errors reached 21%), but no tested crystal was molecular or hydrogen-bonded."}, "notes": ["Perturbation theory here doesn't take r²SCAN with spin, so the electronic permittivity is HSE06's, on the same structure.", "Harmonic stretches of bonds to H lie several per cent above the real ones.", "The indices and the reflectance, at normal incidence, hold well below the gap and above the vibrations, and the polarisability is by Clausius and Mossotti's relation. A single permittivity is a mean over directions, and the single index and the reflectance follow from the mean electronic permittivity. The principal indices are listed lowest first, and the birefringence is their spread.", "Tensors have x along a and y in the plane of a and b, and a Born tensor is that of the atom at its site's listed position, with a row for each direction of the field. An element's sites are numbered in the structure's order.", "The listed frequencies are harmonic, at Γ and transverse, with each degenerate set given once, and a negative one is imaginary. Stability away from Γ wasn't calculated.", "The remaining notes are on the crystal's structure and ground state.", "In our tests on oxides, the gap in r²SCAN with a U missed measured ones by 0.5 eV on average, and was about as often too wide as too narrow.", "r²SCAN+U can choose the wrong magnetic order, or give one to a crystal that really has none."], "caution": "Some of these results are doubtful; see the notes after them.", "structure": {"cell": {"a": 9.043, "c": 22.833}, "sites": [["Fe", "6b", 0, 0, 0], ["H", "36f", 0.1398, 0.2626, 0.386], ["P", "18e", 0.4537, 0, 0.25], ["O", "36f", 0.0634, 0.4235, 0.5369], ["O", "36f", 0.0546, 0.2017, 0.0516]], "relaxed_in": "r²SCAN+U (U = 2.5 eV on Fe)", "starting_structure": "a calculated one from the Materials Project"}, "values": {"static_permittivity": null, "electronic_permittivity": 2.28, "ionic_permittivity": null, "refractive_index": 1.51, "principal_refractive_indices": [1.506, 1.51, 1.51], "birefringence": 0.003, "reflectance_below_the_gap": 0.041, "electronic_polarisability_Å3_per_formula_unit": 19.2, "static_permittivity_tensor": null, "electronic_permittivity_tensor": [[2.28, 0, 0], [0, 2.28, 0], [0, 0, 2.27]], "born_charges_e": [{"site": "Fe", "mean": 3.76, "tensor": [[3.61, 0.51, 0], [-0.51, 3.61, 0], [0, 0, 4.06]]}, {"site": "H", "mean": 0.53, "tensor": [[0.71, 0.1, -0.12], [0.06, 0.41, -0.15], [-0.01, -0.15, 0.47]]}, {"site": "P", "mean": 3.49, "tensor": [[2.78, 0, 0], [0, 4.45, 0.76], [0, 0.97, 3.23]]}, {"site": "O1", "mean": -1.15, "tensor": [[-1.03, 0.33, -0.35], [0.38, -1.35, 0.13], [-0.39, 0.09, -1.08]]}, {"site": "O2", "mean": -1.75, "tensor": [[-1.19, -0.33, -0.13], [-0.42, -2.38, -0.98], [-0.22, -1.03, -1.68]]}], "infrared_active_frequencies_cm-1": [-18, 30, 68, 127, 129, 148, 177, 209, 255, 324, 344, 361, 370, 421, 453, 476, 489, 537, 550, 569, 590, 883, 939, 946, 992, 1023, 1055, 1090, 1160, 1190, 3613, 3619, 3640], "permittivity_that_each_adds": null, "other_optical_frequencies_cm-1": [30, 31, 79, 83, 94, 146, 153, 160, 160, 163, 179, 187, 273, 277, 322, 337, 343, 359, 375, 375, 381, 434, 454, 483, 498, 516, 520, 553, 558, 560, 566, 570, 637, 888, 904, 905, 991, 1005, 1013, 1045, 1053, 1067, 1070, 1082, 1097, 1128, 1139, 1297, 3614, 3616, 3622, 3623, 3632], "highest_polar_longitudinal_frequency_cm-1": 3642}, "ground_state": {"method": "r²SCAN+U", "program": "dft", "energy_above_hull_meV_per_atom": 22, "magnetic_order": "antiferromagnetic"}, "notes_on_the_results": {"notes": ["The static permittivity is too unsure to count as a result. A polar vibration, at 18i cm⁻¹, is too near zero to tell whether the crystal would distort, since for such a vibration a real frequency under 41 cm⁻¹ can't be told from an imaginary one. From the electrons and the real vibrations alone, the static permittivity would be 5.91 in the plane of a and b and 9.42 along c, with a mean of 7.08.", "The lowest optical vibration's kinetic energy is 85% O, and the highest one's 94% H.", "By site, the lowest vibration's kinetic energy is 83% O1.", "The structure's symmetry forbids piezoelectricity.", "For comparison, the crystal was relaxed again and calculated wholly in PBEsol, with a U of 3.5 eV on Fe. Its volume there is 0.5% smaller. Its gap on the k-mesh is then 2.61 eV. That gives a mean electronic permittivity of 2.58 and no firm static one, with the lowest vibration at 11i cm⁻¹. That relaxation, and any run in PBEsol with phonons or Berry phases, count in this record's times, but not in its values.", "The remaining notes are on the crystal's structure and ground state.", "The crystal's relaxation moved far from the starting structure."]}, "run_times": {"this_property": ["r²SCAN+U finite-difference Γ-point phonons with their ground state (44 atoms, 16 k-points, spin-polarised): 7.4 min on 16 vCPUs (AMD EPYC).", "r²SCAN+U single point with Berry-phase polarisation, 23 runs (44 atoms, 3×3×3 k-mesh, spin-polarised): 8 to 41 s each on 16 vCPUs, summing to 8.7 min.", "HSE06 single point (44 atoms, 9 k-points, spin-polarised): 27 s on 16 vCPUs (AMD EPYC).", "HSE06 DFPT permittivity and Born charges with their ground state (44 atoms, 9 k-points, further k-points of its own for the field's response, spin-polarised): 4.6 min on 32 vCPUs (AMD EPYC).", "PBEsol+U single point (44 atoms, 16 k-points, spin-polarised): 15 s on 4 vCPUs (AMD EPYC).", "PBEsol+U single point (44 atoms, 108 k-points, spin-polarised): 17 s on 16 vCPUs (AMD EPYC).", "PBEsol+U relaxation (44 atoms, 16 k-points, spin-polarised, 7 steps): 16 s on 16 vCPUs (AMD EPYC).", "PBEsol+U single point with band energies, 2 runs (44 atoms, 108 k-points, spin-polarised): 27 s (bands at 21 k-points) and 30 s (bands at 35 k-points) on 16 vCPUs (AMD EPYC).", "PBEsol+U DFPT Γ-point phonons, permittivity and Born charges with their ground state (44 atoms, 3×3×3 k-mesh, further k-points of its own for the field's response, spin-polarised): 2.0 min on 16 vCPUs (AMD EPYC).", "Together these used 7.8 vCPU-hours."]}}